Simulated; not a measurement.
{"formula": "HfV4B2", "space_group": "Cmmm", "property": "electric field gradients and quadrupole couplings", "method": {"name": "r²SCAN", "program": "dft", "known_error": "In our tests on 74 crystals, none a known magnet or with a U, 83 quadrupole couplings lay typically 10% from the measured ones, but small ones can be far off, and in four salts with nearly degenerate d orbitals Fe's Mössbauer splittings were mostly 1.6 to 3 times too large."}, "notes": ["The gradients are for atoms at rest. Vzz is the tensor's principal value of largest size. A coupling is the size of eQVzz/h, for the isotope's tabulated quadrupole moment Q (Stone, IAEA, INDC(NDS)-0833, 2021). A site's number counts its element's sites in the structure's order.", "Spin–orbit coupling is left out, which can move the gradients at and beside Hf. In our tests it moved some heavy elements' by next to nothing, and Bi's in Bi₂Se₃ by over half.", "The gradients are those of the magnetic state, whose order, uneven filling of the orbitals or slight distortion can give a site a gradient or an asymmetry that the structure's symmetry forbids. Where it makes a site's atoms differ, the largest is given. An NQR line leaves out the hyperfine field of that order, which would split it."], "caution": "Some of these results are doubtful; see the notes after them.", "structure": {"cell": {"a": 3.407, "b": 14.444, "c": 3.408}, "sites": [["Hf", "2a", 0, 0, 0], ["V", "4i", 0, 0.3294, 0], ["V", "4j", 0, 0.1702, 0.5], ["B", "4j", 0, 0.4389, 0.5]], "relaxed_in": "r²SCAN", "starting_structure": "a calculated one from the Alexandria database"}, "values": {"sites": {"Hf": {"Vzz_1e21_V_per_m2": -9.33, "asymmetry": 0.04, "isotope": "177Hf", "quadrupole_coupling_size_MHz": 760, "highest_NQR_line_MHz": 163}, "V1": {"Vzz_1e21_V_per_m2": 3.78, "asymmetry": 0.88, "isotope": "51V", "quadrupole_coupling_size_MHz": 4.75, "highest_NQR_line_MHz": 0.933}, "V2": {"Vzz_1e21_V_per_m2": 3.92, "asymmetry": 0.97, "isotope": "51V", "quadrupole_coupling_size_MHz": 4.93, "highest_NQR_line_MHz": 0.948}, "B": {"Vzz_1e21_V_per_m2": -0.54, "asymmetry": 0.04, "Vzz_axis": "along b (towards a neighbouring B)", "isotope": "11B", "quadrupole_coupling_size_MHz": 0.533, "highest_NQR_line_MHz": 0.266}}}, "ground_state": {"method": "r²SCAN", "program": "dft", "energy_above_hull_meV_per_atom": 81, "magnetic_order": "ferrimagnetic", "kind_of_order_is_decided_in_this_method": false}, "notes_on_the_results": {"notes": ["By Löwdin's projections, B's p orbital along the axis of Vzz holds 0.96 electrons, and the two across it 0.92 each on average. These counts move charge from anions to cations, so they compare only between sites with like neighbours, and to about 0.03 electron. In our tests an imbalance of under 0.2 electron followed the gradient poorly.", "At Hf, V1 and V2, a coarser mesh of k-points may change the gradient by up to a quarter, or by 0.04 × 10²¹ V/m² where it is small.", "Where the asymmetry is near 1, Vzz's sign and axis say little.", "The remaining notes are on the crystal's structure and ground state.", "The magnetic order is undecided, since the lowest states are too close to rank with confidence. DFT often gives a metal weak moments that the real one lacks, so this one's may not be real."]}, "run_times": {"this_property": ["r²SCAN single point with electric field gradients, 2 runs (7 atoms, spin-polarised): 52 s (2,560 k-points) and 98 s (4,608 k-points) on 16 vCPUs (AMD EPYC).", "r²SCAN single point (7 atoms, 1,024 k-points, spin-polarised): 2.4 min on 16 vCPUs (AMD EPYC).", "Together these used 78 vCPU-minutes."]}}